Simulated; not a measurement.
{"material": "amorphous Ge₂₀As₁₃Te₆₇", "family": "selector and phase-change alloys", "design": {"base": "Te", "second": "Ge", "second_percent": 20, "third": "As", "third_percent": 13, "fourth": null, "fourth_percent": 0}, "nominal_atomic_percent": {"As": 13.0, "Ge": 20.0, "Te": 67.0}, "method": "One cell of this glass, which learned potentials quenched from the melt and DFT then relaxed. One cell's values scatter about the glass's. The melts were cooled under a load, which was chosen to bring six trial glasses near their measured densities. So fast a quench leaves more disorder than a real glass has, and the composition may really crystallise or unmix. VASP then calculated the cells in r²SCAN+rVV10 at one k-point, without spin. A cell counts as relaxed if no force is over 0.15 eV/Å. A learned potential proposes how the ions follow a strain or a field, and directions in which it slides are pinned. That can leave one cell's modulus a fifth too high. The moduli are Voigt's averages, an upper bound. Neighbours are counted within 0.4 Å of the sum of their covalent radii but not across four-membered rings, and their means are over the atoms. The mean bond length averages each kind of bond's median. The formation energy is from the elements' crystals and molecules, whose runs had their own cutoff and k-meshes, with no correction. The electrons' responses are plain r²SCAN's. The spectrum is of independent electrons on a finer mesh, with the empty bands raised by HSE06's shift. Tauc's line is fitted where α is 100,000 to 400,000 per cm. The index is at 1550 nm, from that spectrum alone. The index leaves out the defects' absorption, below the Tauc gap or under 0.25 eV in r²SCAN. A nearly gapless cell's index can be a fifth from the others'.", "check_against_measurements": {"summary": "Against measurements on chalcogenide films and glasses, this method's mean error, and its root-mean-square error in a change, were: density 3% low and 4% (32 cases, and 1 with no value); Young's modulus 14% low and 20% (32 cases); index 7% high and 11% (18 cases); dielectric constant κ 4% high and 24% (8 cases, and 2 with no value); Tauc gap 22% low and 29% (27 cases). Over amorphous materials of all sorts, they were 1% high and 2% for 50 bond lengths, and 1% high and 13% for 53 coordination numbers. Between like materials the Tauc gap did no better than predicting no change. There were too few cases to judge dielectric constant κ. No formation energy or thermal conductivity was compared.", "properties": {"density": {"bar": "met", "least_change_taken_as_resolved": "10%"}, "Young's modulus": {"bar": "missed, with an error in a change of 20%, against a bar of 13% and 44% for predicting no change", "least_change_taken_as_resolved": "22%"}, "refractive index": {"bar": "missed, with an error in a change of 11%, against a bar of 3.5% and 22% for predicting no change", "least_change_taken_as_resolved": "13%"}, "mean bond length": {"bar": "missed, with an error in a change of 2.7% among films, against a bar of 2% and 22% for predicting no change", "least_change_taken_as_resolved": "4%"}, "mean coordination number": {"bar": "missed, with an error in a change of 13% (15% among films), against a bar of 10% and 69% for predicting no change", "least_change_taken_as_resolved": "17%"}}, "failed": {"Tauc gap, between like materials": "an error in a change of 29%, against a bar of 9% and 24% for predicting no change"}}, "atoms_in_the_cell": {"As": 12, "Ge": 20, "Te": 66}, "density_g_per_cm3": 5.367, "youngs_modulus_gpa": 19.51, "mean_coordination": 2.592, "mean_bond_length_angstrom": 2.66, "formation_energy_ev_per_atom": 0.062, "static_dielectric_constant": 22.292, "refractive_index": 4.112, "tauc_gap_ev": 0.852, "bulk_modulus_gpa": 16.108, "shear_modulus_gpa": 7.514, "electronic_dielectric_constant": 14.146, "hse06_gap_between_levels_at_gamma_ev": 0.86, "failures": [], "structure_from_the_learned_potential": {"cubic_cell_side_angstrom": 14.895, "positions_angstrom": {"As": [[2.616, 9.98, 1.208], [3.744, 2.592, 10.929], [11.817, 12.992, 7.829], [6.874, 8.654, 7.435], [5.547, 11.585, 0.367], [13.88, 6.271, 0.535], [5.401, 1.638, 12.529], [12.595, 1.709, 14.538], [6.626, 12.674, 6.6], [2.224, 4.645, 13.338], [4.314, 12.552, 7.471], [7.338, 1.746, 10.938]], "Ge": [[4.63, 7.853, 6.585], [12.863, 14.707, 3.028], [6.039, 13.809, 4.513], [13.675, 14.281, 10.749], [9.669, 9.388, 14.11], [0.823, 1.526, 3.767], [8.728, 1.094, 3.913], [4.987, 14.221, 9.143], [9.632, 5.729, 7.185], [13.766, 14.769, 13.223], [2.179, 0.717, 11.178], [2.802, 13.767, 5.87], [12.618, 11.316, 12.513], [5.839, 3.411, 1.133], [10.839, 2.665, 13.01], [14.697, 9.013, 4.648], [3.918, 9.117, 9.978], [14.171, 6.079, 8.883], [6.964, 4.647, 4.915], [2.184, 6.12, 11.357]], "Te": [[3.764, 13.086, 3.554], [5.626, 5.621, 2.536], [8.267, 2.357, 1.462], [2.372, 10.259, 11.743], [7.082, 10.387, 5.417], [7.509, 14.237, 9.815], [6.483, 14.018, 0.654], [4.535, 5.258, 6.478], [1.781, 7.319, 4.199], [10.127, 7.054, 9.43], [11.195, 9.414, 6.493], [13.916, 9.29, 7.154], [3.758, 13.527, 11.323], [11.275, 14.711, 9.736], [8.324, 7.006, 5.291], [4.085, 8.98, 4.313], [0.332, 11.324, 3.577], [6.41, 5.241, 8.904], [8.848, 0.978, 12.953], [12.502, 8.021, 3.622], [0.485, 0.586, 9.199], [4.69, 6.883, 11.104], [8.436, 5.594, 11.083], [2.498, 6.255, 0.493], [10.27, 11.007, 8.606], [11.708, 10.123, 1.982], [6.081, 10.394, 9.408], [6.249, 11.227, 12.746], [13.261, 1.845, 4.574], [5.942, 4.096, 13.444], [12.665, 5.61, 11.244], [7.888, 13.062, 2.823], [10.032, 4.946, 14.026], [10.507, 12.845, 12.36], [11.527, 12.745, 4.216], [3.76, 8.432, 14.237], [4.015, 1.638, 1.462], [3.022, 12.244, 14.82], [9.772, 11.86, 14.84], [2.506, 8.606, 7.917], [8.269, 3.558, 7.575], [10.368, 14.411, 6.097], [11.919, 8.814, 12.874], [1.912, 3.489, 2.321], [0.41, 14.403, 2.107], [4.627, 1.849, 8.585], [2.436, 1.472, 5.819], [7.59, 8.757, 12.634], [1.233, 0.949, 13.558], [9.291, 8.41, 1.58], [9.491, 3.751, 3.624], [14.446, 5.242, 2.916], [11.767, 5.216, 5.799], [6.321, 1.436, 5.057], [11.862, 3.018, 10.615], [0.083, 9.56, 0.924], [0.537, 8.173, 11.466], [13.996, 11.731, 10.347], [11.777, 4.83, 1.293], [14.09, 12.412, 14.423], [13.366, 3.83, 7.557], [0.471, 12.676, 6.137], [11.109, 0.185, 1.119], [1.436, 4.601, 9.435], [6.763, 7.138, 0.351], [14.472, 4.437, 13.484]]}}, "structure_relaxed_by_dft": {"cubic_cell_side_angstrom": 14.938, "positions_angstrom": {"As": [[2.654, 10.151, 1.313], [3.707, 2.667, 10.919], [11.911, 13.112, 7.66], [7.006, 8.793, 7.424], [5.533, 11.712, 0.371], [13.772, 6.467, 1.448], [5.393, 1.759, 12.535], [12.62, 1.683, 14.586], [6.772, 12.782, 6.604], [2.381, 4.601, 13.18], [4.466, 12.624, 7.491], [7.357, 1.916, 10.964]], "Ge": [[4.723, 8.027, 6.648], [12.767, 14.554, 2.932], [6.072, 13.821, 4.481], [13.73, 14.338, 10.68], [9.711, 9.423, 14.079], [0.704, 1.414, 3.666], [8.635, 1.119, 3.914], [5.029, 14.337, 9.162], [9.594, 5.756, 7.31], [13.734, 14.838, 13.156], [2.187, 0.742, 11.17], [2.885, 13.779, 5.876], [12.688, 11.324, 12.421], [5.635, 3.347, 1.175], [10.891, 2.79, 13.119], [0.047, 8.847, 4.662], [3.966, 9.345, 10.09], [14.05, 6.059, 8.869], [6.824, 4.594, 5.232], [2.17, 6.042, 11.144]], "Te": [[3.799, 13.0, 3.571], [5.217, 5.496, 2.68], [8.141, 2.475, 1.505], [2.366, 10.117, 12.082], [7.152, 10.502, 5.392], [7.519, 14.41, 9.913], [6.481, 14.123, 0.611], [4.516, 5.42, 6.741], [1.974, 7.133, 4.113], [10.127, 7.096, 9.499], [11.348, 9.194, 6.697], [14.06, 8.633, 7.192], [3.684, 13.557, 11.248], [11.389, 14.814, 9.581], [8.187, 6.99, 5.405], [4.219, 8.874, 4.238], [0.405, 11.304, 3.809], [6.408, 5.354, 9.137], [8.923, 1.07, 12.913], [12.724, 8.056, 3.402], [0.507, 0.65, 9.178], [4.64, 6.989, 11.102], [8.552, 5.559, 11.219], [2.048, 6.621, 14.862], [10.525, 11.035, 8.564], [12.001, 10.24, 1.738], [6.177, 10.582, 9.535], [6.276, 11.229, 12.793], [13.181, 1.532, 4.629], [5.936, 4.147, 13.567], [13.229, 5.467, 11.729], [7.896, 13.105, 2.72], [10.165, 5.08, 14.224], [10.577, 12.855, 12.19], [11.372, 12.621, 4.108], [4.153, 8.369, 14.449], [3.773, 1.558, 1.245], [3.019, 12.28, 14.76], [9.83, 11.927, 14.69], [2.66, 9.091, 7.894], [8.21, 3.599, 7.665], [10.348, 14.424, 5.97], [11.982, 8.82, 12.864], [1.669, 3.354, 2.104], [0.315, 14.285, 2.067], [4.551, 1.91, 8.561], [2.337, 1.435, 5.722], [7.515, 8.727, 12.815], [1.234, 0.798, 13.565], [9.544, 8.763, 1.679], [9.345, 3.753, 3.756], [14.449, 5.079, 3.556], [11.617, 5.294, 5.742], [6.141, 1.437, 4.88], [12.04, 3.156, 10.789], [0.261, 9.532, 0.722], [0.571, 8.129, 11.351], [14.169, 11.781, 10.302], [11.82, 4.709, 1.512], [14.096, 12.487, 14.347], [13.39, 3.926, 7.36], [0.553, 12.63, 6.262], [11.012, 0.218, 1.053], [1.499, 4.897, 8.922], [6.496, 7.122, 0.815], [14.752, 4.29, 13.822]]}}, "run_times": ["melt and quench on a learned NEP in LAMMPS, and an anneal on PET-MAD-S 1.6, 6 runs (98 to 102 atoms): 897 to 1,149 s each on 4 vCPUs (AMD EPYC).", "r²SCAN+rVV10 relaxation in VASP, 6 runs (98 to 102 atoms): 806 to 1,910 s each on 16 vCPUs (AMD EPYC, Intel Xeon).", "r²SCAN response to a field in VASP, 4 runs (98 to 102 atoms): 1,961 to 3,389 s each on 16 vCPUs (AMD EPYC, Intel Xeon).", "r²SCAN+rVV10 force constants in VASP, 4 runs (98 to 102 atoms): 547 to 1,022 s each on 16 vCPUs (AMD EPYC, Intel Xeon).", "r²SCAN+rVV10 elastic constants in VASP, 6 runs (98 to 102 atoms): 855 to 1,613 s each on 16 vCPUs (AMD EPYC, Intel Xeon).", "HSE06 levels in VASP, 4 runs (98 to 102 atoms): 203 to 274 s each on 16 vCPUs (AMD EPYC, Intel Xeon).", "r²SCAN optical spectrum in VASP, 4 runs (98 to 102 atoms): 563 to 1,062 s each on 16 vCPUs (AMD EPYC, Intel Xeon)."]}